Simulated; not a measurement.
{"formula": "MgO", "crystal": "MgO", "space_group": "Fm-3m", "property": "how much a point defect lowers the lattice thermal conductivity", "of": {"defect": "Fe between the atoms", "charge": 1, "unpaired_electrons": 3, "masses_amu": {"Fe": 55.8}, "1e20_per_cm3_as_percent_of_the_atoms": 0.092}, "series": ["Defects between the atoms in MgO, at a charge of +1, as scatterers of heat", "Fe between the atoms in MgO, at each charge, as a scatterer of heat", "Fe between the atoms in different crystals, at a charge of +1, as a scatterer of heat"], "method": {"programs": "VASP 6.6.1 for the forces, phono3py 4.13 for three-phonon scattering and the Boltzmann equation, FourPhonon 1.3 for four-phonon scattering, and our own scripts for the sum over the three lowest branches, isotope scattering (by Tamura's formula), relaxations, force constants and T-matrix", "steps": ["The defect's spin and starting structure were taken from a separate search of ours in VASP, among several structures. By that search's energies in r²SCAN, set against HSE06's band edges, this is its stable charge for Fermi levels from 3.47 to 5.24 eV above the valence-band top, in a gap of 6.54 eV.", "It was relaxed in r²SCAN in supercells of 64 and 216 sites, and from r²SCAN's structure in HSE06 and in PBEsol in 64, each at that method's own lattice constants, in a uniform background charge, with its spin held. Since one k-point can distort a defect in the small supercell, r²SCAN relaxed it there with 4 symmetric ones, and the force that one alone then leaves was taken out of the other two methods' relaxations. Its distances and stretching constants are given for the large supercell in r²SCAN, and for the small one in the other two. ", "In each of those, force constants were calculated for the guest and its first neighbours, and for any far-moved or spin-bearing atoms and their neighbours, by moves of ±0.02 Å, with symmetry used for equivalent atoms. In r²SCAN's small supercell that was done for the nearest 15 atoms, out to about the second neighbours, and every method takes the outer ones' part from there. HSE06 and PBEsol take the change from the small supercell to the large one from r²SCAN. Further out, to about 8 Å, the change in the force constants comes from the defect's strain and the pure crystal's third-order constants.", "Each phonon's rate of scattering is the T-matrix's, which holds to all orders for one defect in an endless crystal (after Mingo and others, 2010). It's averaged over the defect's orientations, multiplied by the concentration, and added to the phonon's other rates. A rate that is given for a frequency is a weighted mean over the phonons within about 12% of it, each scaled to it as the fourth power (or within about 20% and as the square, for the pure crystal's). So near a sharp resonance it can be far from the rate at that very frequency. Mass and bonds interfere, so their separate parts don't add up to the whole. A resonance here is a frequency at which one scattering channel's phase shift rises through an odd multiple of π/2, where that channel scatters as strongly as it can. It may be sharp or very broad, and is counted only if the shift goes on by at least 0.1π before it falls back. The shifts are found with the crystal's spectrum smoothed over about 0.2% of its highest frequency, so a resonance that needs a sharper feature of that spectrum, such as a flat band's edge, isn't counted. In 200 tests on coarser grids of frequencies and wavevectors, 96% gave the same result within 3%. In the others the lowest resonance moved by up to 60%, or was found on only one grid.", "The pure crystal was relaxed in each method, at 0 K and with no thermal expansion. HSE06's was relaxed in r²SCAN with the hybrid's change in the forces and stress added, as found in a supercell of 64 atoms.", "Its harmonic force constants come from moving each atom by ±0.02 Å, in r²SCAN in a supercell of 216 atoms. HSE06's and PBEsol's are those, plus the method's own difference from r²SCAN in 64 atoms. Each supercell has one k-point, away from Γ, and a cutoff of 420 eV. The dipoles' long-range part has VASP's Born charges in PBEsol, and the electronic permittivity in r²SCAN from our DFT code. It's multiplied by 1.01 in HSE06 and 0.92 in PBEsol, as fitted to their distant force constants.", "Its third- and fourth-order constants were fitted to the forces in small, randomly shaken supercells, in r²SCAN and in PBEsol. HSE06 has no fit of its own. It takes r²SCAN's, with the third order multiplied by 0.98, the ratio of the two methods' cubic forces in one shaken supercell.", "The conductivity is the lattice's alone, with three-phonon, four-phonon and natural isotope scattering, and is a mean over directions unless one is named. Relaxation times were summed over a mesh of 29,791 wavevectors, except in the three lowest branches, which our own script summed over 6,000 distinct ones that crowd towards Γ. There the three- and four-phonon rates are interpolated, with the three-phonon ones near Γ calculated on meshes two and four times as fine. For longer waves than were calculated, both are taken to fall as the square of the frequency. What the full solution of the Boltzmann equation adds to the relaxation times' result was taken from a mesh of 9,261 wavevectors, and the tunnelling between branches was added."], "known_error": "This method missed our pass mark against measurements at 300 K. For 11 impurities that give few free carriers, r²SCAN's added thermal resistivity is typically off by a factor of 1.6, either way, where the mark was 1.5. The worst three are off by 2.5 to 3, and the conductivity itself typically by 22%. Of 21 pairs of their samples that differ clearly, 15 are in the right order. A twelfth impurity gave no result. No oxide or interstitial is in that check. It's much worse for dopants that give free carriers. For five in Si, 3C-SiC and GaN, the measured added resistivity is typically four times r²SCAN's, and can be far more, probably because the carriers' own scattering is left out. So these values aren't those of a crystal with that many free carriers. The change in the force constants is cut off beyond the nearest atoms, in every method alike. Against r²SCAN's own forces for a frozen sound wave, on ten dopants, that put the bonds' part of the scattering off by about 10% in the middle of the acoustic band, and by a typical factor of 1.5 (2.7 at worst) at the lowest frequencies tested, either way. Against published calculations of 12 defects, r²SCAN's added resistivity is within 40% for nine. For three shallow dopants it's about two to four times smaller than theirs, which we haven't explained."}, "results": {"r²SCAN": {"no_result": "Set in the endless crystal, the defect's force constants in r²SCAN leave one distortion unstable, though the supercell showed no clear instability. So it lies too near an instability for harmonic scattering rates."}, "HSE06": {"mean_conductivity_at_300_K_without_free_carriers_W_per_m_K": {"pure": 51.2, "1e17 per cm³": 51.1, "1e18 per cm³": 50.4, "1e19 per cm³": 46.0, "1e20 per cm³": 27.1, "1e21 per cm³": 6.34}, "defects_per_cm3_that_lower_it_by": {"a tenth": 9.7e+18, "half": 1.1e+20}, "with_1e20_defects_per_cm3": {"fall_at_300_K_percent": 47, "added_thermal_resistivity_at_300_K_m_K_per_kW": 17, "conductivity_at_300_K_with_part_of_the_scattering_W_per_m_K": {"the change of the bonds alone, as if the guest had no mass": 26.4}, "other_conductivities_W_per_m_K": {"at 200 K": {"pure": 83.3, "with_defects": 31.4}, "at 400 K": {"pure": 36.7, "with_defects": 22.8}, "at 600 K": {"pure": 22.6, "with_defects": 16.6}, "with boundaries that limit free paths to 20 nm, at 300 K": {"pure": 19.8, "with_defects": 14.1}, "with boundaries that limit free paths to 100 nm, at 300 K": {"pure": 33.2, "with_defects": 20.2}, "with boundaries that limit free paths to 1000 nm, at 300 K": {"pure": 44.8, "with_defects": 24.7}}, "below_which_half_of_the_heat_is_carried_by_relaxation_times_at_300_K": {"frequency_THz": {"pure": 6.8}, "free_path_nm": {"pure": 34}}, "mean_scattering_rates_of_phonons_at_300_K_per_ns": {"2 THz": {"in_the_pure_crystal": 53}, "3 THz": {"in_the_pure_crystal": 130}, "6 THz": {"in_the_pure_crystal": 330}, "8 THz": {"in_the_pure_crystal": 370}, "12 THz": {"in_the_pure_crystal": 540}}}, "lowest_resonance": {"frequency_THz": 0.52}, "the_guest's_neighbours": [{"to": "1 O", "distance_Å": 1.78, "stretching_constant_eV_per_Å2": 21.7}, {"to": "2 O", "distance_Å": 1.95, "stretching_constant_eV_per_Å2": 9.7}, {"to": "1 Mg", "distance_Å": 2.11, "stretching_constant_eV_per_Å2": 14.3}, {"to": "2 Mg", "distance_Å": 2.27, "stretching_constant_eV_per_Å2": 9.1}, {"to": "1 O", "distance_Å": 2.4, "stretching_constant_eV_per_Å2": 0.4}], "principal_stiffnesses_against_moving_that_atom_alone_eV_per_Å2": {"Fe": [13.0, 21.7, 31.0]}}, "PBEsol": {"no_result": "Set in the endless crystal, the defect's force constants in PBEsol leave one distortion unstable, though the supercell showed no clear instability. So it lies too near an instability for harmonic scattering rates."}}, "structure": {"host": {"cell_in_Å": {"r²SCAN": {"a": 4.193}, "HSE06": {"a": 4.197}, "PBEsol": {"a": 4.208}}, "sites_in_r²SCAN": [["Mg", "4a", 0.0, 0.0, 0.0], ["O", "4b", 0.5, 0.5, 0.5]], "starting_structure": "a measured one from the Crystallography Open Database"}, "the_guest's_place_in_r²SCAN_as_fractions_of_the_cell": [0.35, 0.351, 0.772], "nearby_atoms_in_r²SCAN_in_Å_from_the_guest_with_x_along_a_and_y_in_the_plane_of_a_and_b": [["Fe", 0.0, 0.0, 0.0], ["O", 0.79, 0.79, -1.38], ["O", -1.59, 0.59, 1.0], ["O", 0.59, -1.59, 1.0], ["Mg", 1.09, 1.09, 1.47], ["Mg", -1.72, 0.69, -1.33], ["Mg", 0.69, -1.72, -1.33], ["O", -1.51, -1.51, -1.15], ["Mg", -1.59, -1.59, 1.02], ["Mg", 0.65, 2.78, -1.16], ["Mg", 2.78, 0.64, -1.16], ["O", 0.67, 2.86, 1.01], ["O", 2.86, 0.66, 1.01], ["Mg", -1.47, 2.72, 0.96], ["Mg", 2.72, -1.47, 0.96]]}, "notes": {"on all the methods": ["These values are for this defect alone, spread at random, with no clusters or precipitates. The higher concentrations may be far more than the crystal can dissolve.", "A charged defect comes with free carriers or with other defects that balance its charge, and their own scattering is left out, as is any heat that carriers conduct. For a shallow dopant, the free carriers can scatter more than the dopant does.", "The charge's pull on the ions is included only within the supercell. In 16 tests in r²SCAN, carrying it on to 11 Å by Coulomb's law typically raised the added resistivity by about 10% (from −4 to +21%), so it's probably a little low here, unless other charges screen that pull. The rates at the lowest frequencies typically rose by half, and at most nearly threefold, while some others fell. In 56 more tests it moved the lowest resonance by over 10% in about a tenth, and at most by a factor of two.", "Scattering by the defect's spin, or by its hopping between equivalent distortions, is left out.", "Spin–orbit coupling is left out.", "In HSE06, the added resistivity at 1e20 per cm³ changes by 0.76% without the finest mesh of wavevectors, by relaxation times, and by 0.67% if the second neighbours' own force constants come from the strain alone.", "The pure crystal's own force constants and scattering rates were calculated once beforehand, in 138 core-hours, which the runs below leave out.", "VASP prints its BRMIX warning once in a charged cell's first, rough run, since that starts from neutral atoms' density. That one is harmless."], "on HSE06": ["Harmonic force constants describe that poorly, so these values are rough."]}, "run_times": ["r²SCAN relaxation in VASP, 4 runs (65 to 217 atoms): 441 to 1,858 s each on 32 vCPUs (AMD EPYC).", "r²SCAN relaxation in VASP (65 atoms): 115 s on 16 vCPUs (AMD EPYC).", "r²SCAN force constants in VASP, 2 runs (65 atoms): 1,370 to 2,781 s each on 16 vCPUs (AMD EPYC, Intel Xeon).", "the change in the force constants, and the supercell's stability, 4 runs: 2 s each on 4 vCPUs (AMD EPYC).", "r²SCAN force constants in VASP, 9 runs (217 atoms): 2,058 to 3,671 s each on 32 vCPUs (AMD EPYC, Intel Xeon).", "the T-matrix, and the Boltzmann equation in phono3py, with no result, 2 runs: 19 s each on 16 vCPUs (Intel Xeon).", "HSE06 relaxation in VASP (65 atoms): 741 s on 16 vCPUs (AMD EPYC).", "HSE06 single point, with the orbitals' phases, in VASP (65 atoms): 187 s on 16 vCPUs (Intel Xeon).", "HSE06 force constants in VASP, 3 runs (65 atoms): 2,951 to 4,254 s each on 16 vCPUs (AMD EPYC).", "the T-matrix, and the Boltzmann equation in phono3py: 376 s on 16 vCPUs (AMD EPYC).", "the scattering's phase shifts, for any resonances: 74 s on 16 vCPUs (Intel Xeon).", "PBEsol relaxation in VASP (65 atoms): 199 s on 16 vCPUs (Intel Xeon).", "PBEsol force constants in VASP (65 atoms): 1,204 s on 16 vCPUs (AMD EPYC)."]}